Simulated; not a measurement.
{"formula": "YBi2ScO6", "space_group": "R3", "property": "surface energy and band edges", "of": {"face": "(2 -1 -1 3)", "terminations": ["Sc, with O at 0.55 Å beneath it as cut", "Bi, with O at 0.61 Å beneath it as cut"]}, "method": {"name": "r²SCAN on a slab", "program": "dft"}, "notes": ["The slab's two sides differ, so its energy and stress are their means, and any pair of numbers is in the order of the terminations.", "The slab is bare and stoichiometric. A learned potential (PET-OMat) chose its cut.", "The values leave out spin–orbit coupling.", "The remaining notes are on the crystal's structure and ground state.", "With spin–orbit coupling a gap in r²SCAN is usually too narrow, so it needn't be nearer the real one than the gap without."], "caution": "Some of these results are doubtful; see the notes after them.", "structure": {"cell": {"a": 5.905, "c": 14.752}, "sites": [["Y", "3a", 0, 0, 0], ["Bi", "3a", 0, 0, 0.2152], ["Bi", "3a", 0, 0, 0.7145], ["Sc", "3a", 0, 0, 0.5038], ["O", "9b", 0.0225, 0.4264, 0.7781], ["O", "9b", 0.0486, 0.7603, 0.6078]], "relaxed_in": "r²SCAN", "starting_structure": "a calculated one from the Alexandria database", "slab": {"atoms": 70, "thickness_A": 17.7, "surface_cell": {"a": 5.98, "b": 10.23, "gamma": 73.4}}}, "values": {"mean_surface_energy_J_per_m2": null, "ionisation_energy_eV": null, "electron_affinity_eV": null}, "ground_state": {"method": "r²SCAN", "program": "dft", "energy_above_hull_meV_per_atom": 65, "magnetic_order": "none"}, "notes_on_the_results": {"notes": ["As cut, the slab has an electric field inside, from a polar cut or from charge that passes between its sides, and it wasn't relaxed. Another termination of this face needn't have one. Such a field tilts a slab's levels, and makes its energy depend on its thickness. So its figures are unreliable, and none is given as a value.", "The cut breaks 8.5 Bi–O (2.23 to 2.63 Å), 5.1 Sc–O (2.08 to 2.20 Å) and 3.4 Y–O (2.19 to 2.34 Å) bonds per nm², for the two new faces together.", "The remaining notes are on the crystal's structure and ground state.", "Without spin–orbit coupling, a wide gap in r²SCAN of an oxide of Bi is typically within about 10% of the measured edge of absorption."], "on_the_method": {"known_error": "None applies, since it gives no value."}}, "run_times": {"this_property": ["The learned potential PET-OMat, first guess at the structure, which DFT may not use (10 atoms): 11 s on 4 vCPUs (Intel Xeon).", "The learned potential PET-OMat, screening and relaxations of candidate slabs, 6 runs (at most 128 atoms): from 82 s (1 face) to 8.0 min (14 faces) on 16 vCPUs, summing to 21 min.", "r²SCAN single point, 26 runs: from 9 s (20 atoms, 54 k-points) to 6.4 min (120 atoms, 35 k-points, cell with vacuum) on 16 vCPUs (AMD EPYC), summing to 37 min.", "r²SCAN single point, 6 runs (10 atoms): from 8 s (80 k-points) to 15 s (108 k-points) on 4 vCPUs (AMD EPYC), summing to 61 s.", "r²SCAN relaxation in a fixed cell, 2 runs (6 k-points, cell with vacuum): 30 s (40 atoms, 9 steps) and 39 s (60 atoms, 7 steps) on 16 vCPUs (AMD EPYC).", "r²SCAN single point with band energies (60 atoms, 12 k-points, bands at 29 k-points, cell with vacuum): 85 s on 16 vCPUs (AMD EPYC).", "r²SCAN single point with band energies, 2 runs (10 atoms, bands at 1 k-point): 4 s (50 k-points) and 4 s (4×4×4 k-mesh) on 4 vCPUs (AMD EPYC).", "HSE06 single point with band energies (10 atoms, 50 k-points, bands at 2 k-points): 20 s on 16 vCPUs (AMD EPYC).", "HSE06 single point (40 atoms, 6 k-points, cell with vacuum): 2.5 min on 16 vCPUs (AMD EPYC).", "Together these used 17 vCPU-hours.", "These runs were for 8 cuts of its faces together."]}}